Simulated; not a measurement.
{"formula": "FeCo3Ir4", "space_group": "I4/mmm", "property": "magnetocrystalline anisotropy and orbital moments", "method": {"name": "r²SCAN with spin–orbit coupling, in the projected form, by second variation, summed by tetrahedra", "program": "dft", "known_error": "On 20 ferromagnetic metals in our tests, given their measured structures and orders, it had the measured easy direction for 16 and the anisotropy constant within a factor of two for 10, but another order can reverse its sign. r²SCAN has no unique form for spins that can tilt. On 60 random magnets with small cells, in the DFT code but with smearing, older PAW data and coarser k-meshes, the spin–orbit part in its multicollinear form, which we trust less, differed from the projected form's by a median of 21%, and had the other sign for 6. In the projected form, second variation came within 10% of self-consistent runs for 56 of the 58 of those that had both."}, "notes": ["Spin–orbit coupling is added to the collinear state by second variation. In r²SCAN the spin moments within atomic spheres are Fe −3.10, Co1 −1.79, Co2 2.09, Ir 0.20 μB. The magnetic atoms are taken to be those of Fe, Co1 and Co2.", "With so heavy an element, second variation can be a third off a self-consistent result.", "The anisotropy is for 0 K, and includes the dipolar energy. We haven't tested the orbital moments against measurements.", "The remaining notes are on the crystal's structure and ground state.", "r²SCAN puts the magnetic metals Cr, Fe and Co too low in energy beside many of their compounds, so one that has been made can seem unstable, most of all where that element is among its competing phases.", "r²SCAN can give a metal moments that are too large, or that the real one lacks, and can choose the wrong order."], "values": {"anisotropy_constant_MJ_per_m3": 1.55, "anisotropy_energy_meV_per_magnetic_atom": 0.25, "easy_axis": "c", "direction_is_clear_of_the_k_point_error": true, "orbital_moments_μB": {"spins along c": {"Fe": 0.084, "Co1": 0.08, "Co2": 0.057, "Ir": 0.048}, "spins along a": {"Fe": 0.083, "Co1": 0.048, "Co2": 0.071, "Ir": 0.058}}}, "structure": {"cell": {"a": 3.805, "c": 14.148}, "sites": [["Fe", "2a", 0, 0, 0], ["Co", "2b", 0, 0, 0.5], ["Co", "4e", 0, 0, 0.2501], ["Ir", "8g", 0, 0.5, 0.1264]], "relaxed_in": "r²SCAN", "starting_structure": "a calculated one from the Alexandria database"}, "ground_state": {"method": "r²SCAN", "program": "dft", "energy_above_hull_meV_per_atom": 74, "magnetic_order": "ferrimagnetic", "kind_of_order_is_decided_in_this_method": false}, "notes_on_the_results": {"notes": ["In the calculated order, spins are parallel out to 2.69 Å, and opposed in all of the Co1–Co2 pairs at 3.54 Å and in all of the Co2–Fe pairs at 3.54 Å. An element's sites are numbered as they come in the structure. The real crystal's pattern can be another.", "The easy axis is c. Spins at right angles to it, along a, cost 0.248 meV per magnetic atom more, so K = 1.55 MJ/m³, to within about 0.52 from the k-points and how they are summed.", "In meV per magnetic atom, the energy along a less that along c is made of +0.50 from spin–orbit coupling in second variation with smearing, −0.17 from removing the smearing and −0.08 from the dipolar fields between the atoms (without a sample's shape). Half the change in each element's spin–orbit energy is Fe −0.02, Co −0.18, Ir +0.92. That splits what two elements cause together equally between them, and would add up to the first part if second order were exact. Here the shares add up to +0.72, which is far from it, so they are at best a rough guide to which element causes the anisotropy.", "Orbital moments are means over a site's atoms, projected on orthogonalised (Löwdin) atomic orbitals, in second variation, and positive where parallel to the atom's spin.", "The dipolar part is summed over the spin density of the run without spin–orbit coupling. It leaves out each atom's field on itself, taking an atom to be all the points that lie nearest to it.", "In its projected form, r²SCAN sees the spin density only along the direction that is being tested, so a tilt of the spins away from that direction has no exchange field.", "The finest k-mesh has 13,824 points. The directions' energies are summed on it by tetrahedra, which have no smearing but converge more slowly with the k-mesh. The density, the spin and orbital moments and the elements' shares have a Gaussian smearing of 0.1 eV. The PAW data and the cutoff, of 627 eV, are the defaults of the DFT code."]}, "run_times": {"this_property": ["r²SCAN single point (8 atoms, 512 k-points, spin-polarised): 41 s on 4 vCPUs (Intel Xeon).", "NumPy and SciPy, dipolar sum over the spin density: 6 s on 4 vCPUs (Intel Xeon).", "r²SCAN single point with force-theorem magnetic anisotropy, continued from the converged state, 3 runs (8 atoms, 512 k-points, spin-polarised): from 65 s to 9.4 min (13,824-point k-mesh for the non-self-consistent bands) on 4 vCPUs (Intel Xeon), summing to 15 min.", "Together these used 62 vCPU-minutes."]}}